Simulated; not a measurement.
{"formula": "BaPdAuIn", "space_group": "R3m", "property": "electric field gradients and quadrupole couplings", "method": {"name": "r²SCAN", "program": "our DFT code", "known_error": "These runs use's own PAW data, which differ from the ground state's."}, "notes": ["The gradients are for atoms at rest. Vzz is the tensor's principal value of largest size. A coupling is the size of eQVzz/h, for the isotope's tabulated quadrupole moment Q (Stone, IAEA, INDC(NDS)-0833, 2021).", "Spin–orbit coupling is left out, which can move the gradients at and beside Au and In. In our tests it moved some heavy elements' by next to nothing, and Bi's in Bi₂Se₃ by over half."], "caution": "Some of these results are doubtful; see the notes after them.", "values": {"sites": {"Ba": {"Vzz_1e21_V_per_m2": -10.7, "asymmetry": 0.0, "isotope": "137Ba", "quadrupole_coupling_size_MHz": 60.9, "highest_NQR_line_MHz": 30.4}, "Pd": {"Vzz_1e21_V_per_m2": 8.35, "asymmetry": 0.0, "isotope": "105Pd", "quadrupole_coupling_size_MHz": 133, "highest_NQR_line_MHz": 40.0}, "Au": {"Vzz_1e21_V_per_m2": 29.4, "asymmetry": 0.0, "Vzz_axis": "along c", "isotope": "197Au", "quadrupole_coupling_size_MHz": 388, "highest_NQR_line_MHz": 194}, "In": {"Vzz_1e21_V_per_m2": 18.7, "asymmetry": 0.0, "isotope": "115In", "quadrupole_coupling_size_MHz": 349, "highest_NQR_line_MHz": 58.1}}}, "structure": {"cell": {"a": 4.726, "c": 16.697}, "sites": [["Ba", "3a", 0, 0, 0], ["Pd", "3a", 0, 0, 0.1947], ["Au", "3a", 0, 0, 0.7993], ["In", "3a", 0, 0, 0.5096]], "relaxed_in": "r²SCAN", "starting_structure": "a calculated one from the Alexandria database"}, "ground_state": {"method": "r²SCAN", "program": "our DFT code", "energy_above_hull_meV_per_atom": 64, "magnetic_order": "none"}, "notes_on_the_results": {"notes": ["By Löwdin's projections in our DFT code, Au's d orbitals hold 9.67 electrons, and dxy + dx²−y² − (dxz + dyz)/2 − dz² is −0.04, with z along the axis of Vzz. These counts move charge from anions to cations, so they compare only between sites with like neighbours, and to about 0.03 electron. A positive imbalance makes Vzz more positive, but uneven p orbitals, which aren't counted, often outweigh it.", "The gradient at Pd is what is left of large parts that cancel. In our repeats of gradients over 0.3 × 10²¹ V/m² that passed our other checks, our DFT code's and VASP's sizes differed by over a quarter at 3 of 36 sites of Pd.", "The gradient at Au is less sure than the known error says. Those of linear gold(I) were 11 to 38% too small, and those of square-planar gold(III) up to 1.9 mm/s off, most of all where the measured one is near zero.", "At Ba, Pd and In, a coarser mesh of k-points may change the gradient by up to a quarter, or by 0.04 × 10²¹ V/m² where it is small."]}, "run_times": {"this_property": ["Our DFT code, r²SCAN single point with electric field gradients (4 atoms, 11,664 k-points): 6.6 min on 4 vCPUs (Intel Xeon).", "Our DFT code, r²SCAN single point with electric field gradients on a coarser k-mesh as a check (4 atoms, 4,500 k-points): 92 s on 4 vCPUs (Intel Xeon).", "Our DFT code, r²SCAN single point (4 atoms, 1,960 k-points): 34 s on 4 vCPUs (AMD EPYC).", "Together these used 35 vCPU-minutes."]}}